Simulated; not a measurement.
{"formula": "MoO3", "space_group": "Cmcm", "property": "large polarons", "method": {"name": "r²SCAN+rVV10, by Fröhlich's model and Feynman's solution of it, from the band masses, the Born charges and the vibrations at Γ, with the response to a field in r²SCAN", "program": "dft", "known_error": "In our tests on six simple semiconductors and halides, the electrons' coupling lay within 20% of the value that follows from measurements in five (listed by Devreese, arXiv:cond-mat/0004497) and was half of it in CuCl (whose measured phonon we took from memory), and holes, edges of d or f bands and compounds of Pb, Bi or Po weren't tested."}, "caution": "Some of these results are doubtful; see the notes after them.", "structure": {"cell": {"a": 3.744, "b": 14.083, "c": 3.725}, "sites": [["Mo", "4c", 0, 0.1058, 0.25], ["O", "4c", 0, 0.2239, 0.25], ["O", "4c", 0, 0.5847, 0.25], ["O", "4c", 0, 0.931, 0.25]], "relaxed_in": "r²SCAN+rVV10", "starting_structure": "a calculated one from the Materials Project"}, "values": {"electron_frohlich_coupling": null, "electron_polaron_binding_meV": null, "electron_polaron_mass_m_e": null, "hole_frohlich_coupling": null, "hole_polaron_binding_meV": null, "hole_polaron_mass_m_e": null, "mean_longitudinal_polar_phonon_meV": null}, "ground_state": {"method": "r²SCAN+rVV10", "program": "dft", "energy_above_hull_meV_per_atom": 47, "magnetic_order": "none"}, "notes_on_the_results": {"notes": ["A vibration at Γ is imaginary, at 292i cm⁻¹, so the crystal would distort. That vibration's kinetic energy is 70% O and 30% Mo. The model can't be solved with that vibration. ε∞, which doesn't depend on the vibrations, is 7.30.", "The remaining notes are on the crystal's structure and ground state.", "The crystal lies 47 meV per atom above another structure of this formula, in space group P2_1/c.", "In r²SCAN+rVV10, a gap as narrow as this crystal's is often half the real one, or less."]}, "run_times": {"this_property": ["r²SCAN+rVV10 finite-difference Γ-point phonons with their ground state (8 atoms, 280 k-points): 77 s on 16 vCPUs (AMD EPYC).", "r²SCAN DFPT permittivity and Born charges with their ground state (8 atoms, 280 k-points, 1,568-point k-mesh for the field's response in a reduced basis): 6.0 min on 16 vCPUs (Intel Xeon).", "r²SCAN+rVV10 single point with band energies, 2 runs (8 atoms, 280 k-points): 5 s (bands at 56 k-points) and 18 s (bands at 91 k-points) on 4 vCPUs (AMD EPYC).", "Together these used 2.0 vCPU-hours."]}}